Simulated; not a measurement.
{"series": "Ions by the loss of iPr from Al(iPr)X, in the gas", "what_changes": "the ligand X", "about": "These values are gathered from the members' own records, and the series may have further members that aren't given here. A pair of members is compared in the methods that have both. The methods disagree on it if two put it in opposite orders, each by more than any stated margin, and it's otherwise too close to tell if one is within that margin. Signs are counted likewise. A percentage is null where the mean size is within the margin. Agreement between methods doesn't show that they're right.", "quantities": [{"quantity": "the threshold at 0 K of dissociative attachment, with the electron on what is lost, in eV", "methods_and_checks": ["A threshold is the least energy that an electron has to bring for the parts at rest, with no barrier or resonance calculated, and a negative one means that the step gives out energy. Single points in PySCF, in a triple-zeta basis with diffuse functions (quadruple zeta for CCSD(T)), on ωB97X-D3(BJ) structures, with a shared spin–orbit shift and, unless the value is vertical, zero-point energy. A member may never have been made. Each ion has the lowest form that any start reached. Other isomers weren't searched for, and may lie lower. Thresholds of attachment aren't checked against measurements."], "members": [{"member": "e⁻ + AlH(iPr) → AlH + iPr⁻ (X = H)", "ωB97M-V": 1.67, "PBE0-D3(BJ)": 1.99, "r²SCAN-D4": 2.03, "B2GP-PLYP-D3(BJ)": 1.88, "CCSD(T)": 1.72}, {"member": "e⁻ + AlMe(iPr) → AlMe + iPr⁻ (X = Me)", "ωB97M-V": 1.58, "PBE0-D3(BJ)": 1.88, "r²SCAN-D4": 1.91, "B2GP-PLYP-D3(BJ)": 1.76, "CCSD(T)": 1.63}, {"member": "e⁻ + Al(iPr)2 → Al(iPr) + iPr⁻ (X = iPr, isopropyl)", "ωB97M-V": 1.63, "PBE0-D3(BJ)": 1.91, "r²SCAN-D4": 1.95, "B2GP-PLYP-D3(BJ)": 1.79, "CCSD(T)": 1.68}, {"member": "e⁻ + Al(iPr)Cl → AlCl + iPr⁻ (X = Cl)", "ωB97M-V": 1.2, "PBE0-D3(BJ)": 1.53, "r²SCAN-D4": 1.56, "B2GP-PLYP-D3(BJ)": 1.41, "CCSD(T)": 1.27}], "agreement": {"margin": 0.05, "all methods": {"on_each_member's_sign": {"agree": 4, "disagree": 0}, "on_each_pair's_order": {"agree": 4, "disagree": 0, "too_close_to_tell": 2}}, "PBE0-D3(BJ) against ωB97M-V": {"on_each_member's_sign": {"agree": 4, "disagree": 0}, "on_each_pair's_order": {"agree": 4, "disagree": 0, "too_close_to_tell": 2}, "mean_difference": 0.307, "mean_absolute_difference_as_percent_of_the_mean_size": 20.2, "mean_absolute_difference_in_changes_between_members_as_percent_of_their_mean_size": 11.6}, "r²SCAN-D4 against ωB97M-V": {"on_each_member's_sign": {"agree": 4, "disagree": 0}, "on_each_pair's_order": {"agree": 4, "disagree": 0, "too_close_to_tell": 2}, "mean_difference": 0.342, "mean_absolute_difference_as_percent_of_the_mean_size": 22.5, "mean_absolute_difference_in_changes_between_members_as_percent_of_their_mean_size": 10.3}, "B2GP-PLYP-D3(BJ) against ωB97M-V": {"on_each_member's_sign": {"agree": 4, "disagree": 0}, "on_each_pair's_order": {"agree": 4, "disagree": 0, "too_close_to_tell": 2}, "mean_difference": 0.19, "mean_absolute_difference_as_percent_of_the_mean_size": 12.5, "mean_absolute_difference_in_changes_between_members_as_percent_of_their_mean_size": 12.3}, "CCSD(T) against ωB97M-V": {"on_each_member's_sign": {"agree": 4, "disagree": 0}, "on_each_pair's_order": {"agree": 4, "disagree": 0, "too_close_to_tell": 2}, "mean_difference": 0.055, "mean_absolute_difference_as_percent_of_the_mean_size": 3.6, "mean_absolute_difference_in_changes_between_members_as_percent_of_their_mean_size": 4.1}}}, {"quantity": "the threshold at 0 K of dissociative ionisation, in eV", "methods_and_checks": ["A threshold is the least energy that an electron has to bring for the parts at rest, with no barrier or resonance calculated, and a negative one means that the step gives out energy. Single points in PySCF, in a triple-zeta basis with diffuse functions (quadruple zeta for CCSD(T)), on ωB97X-D3(BJ) structures, with a shared spin–orbit shift and, unless the value is vertical, zero-point energy. A member may never have been made. Each ion has the lowest form that any start reached. Other isomers weren't searched for, and may lie lower. The check that follows covers only the members that are marked as within it. On 16 measured thresholds of dissociative ionisation (of halomethanes, three hydrides and three carbonyls), ωB97M-V is off by a mean of 0.25 eV (2.1%), which passes the limit of 3% that was set beforehand, as do its trends."], "members": [{"member": "e⁻ + AlH(iPr) → AlH⁺ + iPr + 2 e⁻ (X = H)", "ωB97M-V": 9.58, "PBE0-D3(BJ)": 9.71, "r²SCAN-D4": 9.62, "B2GP-PLYP-D3(BJ)": 9.63, "CCSD(T)": 9.78}, {"member": "e⁻ + AlMe(iPr) → AlMe⁺ + iPr + 2 e⁻ (X = Me)", "ωB97M-V": 9.03, "PBE0-D3(BJ)": 9.12, "r²SCAN-D4": 9.04, "B2GP-PLYP-D3(BJ)": 9.09, "CCSD(T)": 9.25}, {"member": "e⁻ + Al(iPr)2 → Al(iPr)⁺ + iPr + 2 e⁻ (X = iPr, isopropyl)", "ωB97M-V": 8.48, "PBE0-D3(BJ)": 8.55, "r²SCAN-D4": 8.52, "B2GP-PLYP-D3(BJ)": 8.57, "CCSD(T)": 8.77}, {"member": "e⁻ + Al(iPr)Cl → AlCl⁺ + iPr + 2 e⁻ (X = Cl)", "ωB97M-V": 10.2, "PBE0-D3(BJ)": 10.25, "r²SCAN-D4": 10.11, "B2GP-PLYP-D3(BJ)": 10.19, "CCSD(T)": 10.29}], "agreement": {"margin": 0.05, "all methods": {"on_each_member's_sign": {"agree": 4, "disagree": 0}, "on_each_pair's_order": {"agree": 6, "disagree": 0}}, "PBE0-D3(BJ) against ωB97M-V": {"on_each_member's_sign": {"agree": 4, "disagree": 0}, "on_each_pair's_order": {"agree": 6, "disagree": 0}, "mean_difference": 0.085, "mean_absolute_difference_as_percent_of_the_mean_size": 0.9, "mean_absolute_difference_in_changes_between_members_as_percent_of_their_mean_size": 4.6}, "r²SCAN-D4 against ωB97M-V": {"on_each_member's_sign": {"agree": 4, "disagree": 0}, "on_each_pair's_order": {"agree": 6, "disagree": 0}, "mean_difference": 0.0, "mean_absolute_difference_as_percent_of_the_mean_size": 0.5, "mean_absolute_difference_in_changes_between_members_as_percent_of_their_mean_size": 7.4}, "B2GP-PLYP-D3(BJ) against ωB97M-V": {"on_each_member's_sign": {"agree": 4, "disagree": 0}, "on_each_pair's_order": {"agree": 6, "disagree": 0}, "mean_difference": 0.0475, "mean_absolute_difference_as_percent_of_the_mean_size": 0.6, "mean_absolute_difference_in_changes_between_members_as_percent_of_their_mean_size": 5.4}, "CCSD(T) against ωB97M-V": {"on_each_member's_sign": {"agree": 4, "disagree": 0}, "on_each_pair's_order": {"agree": 6, "disagree": 0}, "mean_difference": 0.2, "mean_absolute_difference_as_percent_of_the_mean_size": 2.1, "mean_absolute_difference_in_changes_between_members_as_percent_of_their_mean_size": 10.9}}}, {"quantity": "the threshold at 0 K of dissociative attachment, with the electron on what remains, in eV", "methods_and_checks": ["A threshold is the least energy that an electron has to bring for the parts at rest, with no barrier or resonance calculated, and a negative one means that the step gives out energy. Single points in PySCF, in a triple-zeta basis with diffuse functions (quadruple zeta for CCSD(T)), on ωB97X-D3(BJ) structures, with a shared spin–orbit shift and, unless the value is vertical, zero-point energy. A member may never have been made. Each ion has the lowest form that any start reached. Other isomers weren't searched for, and may lie lower. Thresholds of attachment aren't checked against measurements."], "members": [{"member": "e⁻ + AlH(iPr) → AlH⁻ + iPr (X = H)", "ωB97M-V": 1.33, "PBE0-D3(BJ)": 1.25, "r²SCAN-D4": 1.18, "B2GP-PLYP-D3(BJ)": 1.41, "CCSD(T)": 1.29}, {"member": "e⁻ + Al(iPr)Cl → AlCl⁻ + iPr (X = Cl)", "ωB97M-V": 0.9, "PBE0-D3(BJ)": 0.85, "r²SCAN-D4": 0.81, "B2GP-PLYP-D3(BJ)": 0.97, "CCSD(T)": 0.9}], "agreement": {"margin": 0.05, "all methods": {"on_each_member's_sign": {"agree": 2, "disagree": 0}, "on_each_pair's_order": {"agree": 1, "disagree": 0}}, "PBE0-D3(BJ) against ωB97M-V": {"on_each_member's_sign": {"agree": 2, "disagree": 0}, "on_each_pair's_order": {"agree": 1, "disagree": 0}, "mean_difference": -0.065, "mean_absolute_difference_as_percent_of_the_mean_size": 5.8, "mean_absolute_difference_in_changes_between_members_as_percent_of_their_mean_size": 7.0}, "r²SCAN-D4 against ωB97M-V": {"on_each_member's_sign": {"agree": 2, "disagree": 0}, "on_each_pair's_order": {"agree": 1, "disagree": 0}, "mean_difference": -0.12, "mean_absolute_difference_as_percent_of_the_mean_size": 10.8, "mean_absolute_difference_in_changes_between_members_as_percent_of_their_mean_size": 14.0}, "B2GP-PLYP-D3(BJ) against ωB97M-V": {"on_each_member's_sign": {"agree": 2, "disagree": 0}, "on_each_pair's_order": {"agree": 1, "disagree": 0}, "mean_difference": 0.075, "mean_absolute_difference_as_percent_of_the_mean_size": 6.7, "mean_absolute_difference_in_changes_between_members_as_percent_of_their_mean_size": 2.3}, "CCSD(T) against ωB97M-V": {"on_each_member's_sign": {"agree": 2, "disagree": 0}, "on_each_pair's_order": {"agree": 1, "disagree": 0}, "mean_difference": -0.02, "mean_absolute_difference_as_percent_of_the_mean_size": 1.8, "mean_absolute_difference_in_changes_between_members_as_percent_of_their_mean_size": 9.3}}}]}